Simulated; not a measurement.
{"formula": "Sc2HfNbO", "space_group": "P4/mmm", "property": "optical response and colour of a metal", "method": {"name": "r²SCAN", "program": "dft", "known_error": "In our tests on 21 metals, its reflectance near 633 nm missed the measured one by 4 percentage points in the median, but by 19 to 28 in copper, TiN and AuAl₂, and in an earlier test by 38 in VN."}, "notes": ["The spectrum is that of independent particles, without local fields or spin–orbit coupling. The free electrons' damping isn't calculated, but taken as 0.1 eV. The transitions between bands are smeared by 0.1 eV, and their lifetimes, which would smooth peaks and dips, are left out.", "A reflectance is a flat surface's at normal incidence, and the colour is that of its mirror reflection in daylight. They and ε are means over polarisations. The film is free-standing and has that mean ε, and the sunlight is AM1.5G. The sphere is far smaller than the wavelength, and a value for a range is a mean over photon energy.", "The lowest plasmon is taken as the first energy at which ε₁ rises through zero with an ε₂ under 2, or under 5 if that zero is sharp. The strongest peak of energy loss can lie far higher. Over 8 eV ε₁ often grazes zero, so the plasmon can be many eV wide, and another zero could have counted. Its energy hasn't been tested against measurement."], "structure": {"cell": {"a": 4.359, "c": 4.541}, "sites": [["Sc", "2e", 0, 0.5, 0.5], ["Hf", "1a", 0, 0, 0], ["Nb", "1c", 0.5, 0.5, 0], ["O", "1b", 0, 0, 0.5]], "relaxed_in": "r²SCAN", "starting_structure": "a calculated one from the Alexandria database"}, "values": {"unscreened_plasma_energy_of_free_electrons_eV": 3.91, "least_unscreened_plasma_energy_over_polarisations_eV": 3.46, "polarisation_of_plasmon_and_onset": "across c", "lowest_plasmon_eV": 9.03, "interband_onset_eV": null, "reflectance_percent": {"450 nm": 53, "550 nm": 56, "633 nm": 57, "650 nm": 57}, "permittivity_at_633_nm": {"ε1": -2.0, "ε2": 22}, "interband_ε2": {"0.5 eV": 83, "0.75 eV": 43, "1 eV": 26, "1.25 eV": 20, "1.5 eV": 24, "2 eV": 21, "3 eV": 13, "5 eV": 8.1}, "plasmonic_quality_−ε1/ε2_at_633_nm": 0.09, "colour_CIELAB": {"L*": 79, "a*": 1, "b*": 2, "C*": 3}, "sunlight_absorbed_by_an_opaque_piece_percent": 41, "daylight_through_a_10_nm_film_percent": 24, "width_of_hyperbolic_range_eV": 0.0, "absorption_of_a_small_sphere_in_water_um2_per_um3": {"400 to 700 nm": 16, "700 to 1350 nm": 5.8}, "mean_interband_ε2_from_800_to_2500_nm": 35}, "ground_state": {"method": "r²SCAN", "program": "dft", "energy_above_hull_meV_per_atom": 121, "magnetic_order": "none"}, "notes_on_the_results": {"notes": ["The free electrons' plasma energy is 3.91 eV (4.1 across c and 3.5 along c). The plasmon is given for light polarised across c, where the crystal conducts best. That polarisation's ε₁ first rises through zero at 1.30 eV, but with an ε₂ of 21 that is too damped to count as a plasmon. The lowest zero that is sharp, or has little loss, is the plasmon at 9.03 eV.", "For light polarised across c, the ε₂ of the transitions between bands is already over 1 at 0.3 eV, the lowest energy that is looked at, so no onset is given. A clear window, in which it stays under 1 just above the plasmon, is looked for only where the plasmon lies under 5 eV.", "The absorption of a small sphere of it in water has no strong, clear peak between 0.5 and 5 eV, but rises to 66 μm² per μm³ by 5 eV. The sphere's plasmon needs ε₁ near −3.5 and a small ε₂.", "From 4.24 eV to 4.86 eV, ε₁ is negative for one polarisation and positive for another, and that is the widest of several such stretches. But to count as hyperbolic it has to be larger in size than ε₂ in both, and no such range is 0.05 eV wide. Within that stretch it comes nearest at 4.76 eV, where ε is −3.3 + 8.3i across c and 0.55 + 7.4i along c."]}, "run_times": {"this_property": ["r²SCAN single point with independent-particle optics (5 atoms, 686 k-points, 81 bands, k·p interpolation between the k-points): 60 s on 4 vCPUs (Intel Xeon)."]}}